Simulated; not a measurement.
{"formula": "BaMnAgP", "space_group": "P4/nmm", "property": "optical response and colour of a metal", "method": {"name": "r²SCAN", "program": "dft", "known_error": "In our tests on 21 metals, its reflectance near 633 nm missed the measured one by 4 percentage points in the median, but by 19 to 28 in copper, TiN and AuAl₂, and in an earlier test by 38 in VN."}, "notes": ["The spectrum is that of independent particles, without local fields or spin–orbit coupling. The free electrons' damping isn't calculated, but taken as 0.1 eV. The transitions between bands are smeared by 0.1 eV, and their lifetimes, which would smooth peaks and dips, are left out.", "A reflectance is a flat surface's at normal incidence, and the colour is that of its mirror reflection in daylight. They and ε are means over polarisations. The film is free-standing and has that mean ε, and the sunlight is AM1.5G. The sphere is far smaller than the wavelength, and a value for a range is a mean over photon energy. The dip is the lowest clear local minimum from 390 to 750 nm, and its place is only rough.", "r²SCAN puts the filled d bands of Ag too high, so any transitions from them begin too low, in a true metal by some tenths of an eV. These are the figures of the magnetic order that is given, and can change much with that order. The plasma energy and colour can be far off if the moments are false.", "The lowest plasmon is taken as the first energy at which ε₁ rises through zero with an ε₂ under 2, or under 5 if that zero is sharp. The strongest peak of energy loss can lie far higher. Over 8 eV ε₁ often grazes zero, so the plasmon can be many eV wide, and another zero could have counted. Its energy hasn't been tested against measurement.", "The remaining notes are on the crystal's structure and ground state.", "r²SCAN can give a metal moments that are too large, or that the real one lacks, and can choose the wrong order."], "structure": {"origin_choice": 2, "cell": {"a": 4.009, "c": 11.89}, "sites": [["Ba", "2c", 0.25, 0.25, 0.2607], ["Mn", "2a", 0.75, 0.25, 0], ["Ag", "2b", 0.75, 0.25, 0.5], ["P", "2c", 0.25, 0.25, 0.8828]], "relaxed_in": "r²SCAN", "starting_structure": "a calculated one from the Alexandria database"}, "values": {"unscreened_plasma_energy_of_free_electrons_eV": 1.53, "least_unscreened_plasma_energy_over_polarisations_eV": 1.17, "polarisation_of_plasmon_and_onset": "across c", "lowest_plasmon_eV": 10.9, "interband_onset_eV": null, "reflectance_percent": {"450 nm": 35, "550 nm": 32, "633 nm": 34, "650 nm": 34}, "permittivity_at_633_nm": {"ε1": 2.5, "ε2": 7.4}, "dip_in_reflectance": {"wavelength_nm": 550, "reflectance_percent": 31}, "interband_ε2": {"0.5 eV": 64, "0.75 eV": 31, "1 eV": 24, "1.25 eV": 12, "1.5 eV": 10, "2 eV": 7.4, "3 eV": 7.2, "5 eV": 7.2}, "colour_CIELAB": {"L*": 64, "a*": 1, "b*": -3, "C*": 3}, "sunlight_absorbed_by_an_opaque_piece_percent": 56, "daylight_through_a_10_nm_film_percent": 49, "width_of_hyperbolic_range_eV": 0.0, "absorption_of_a_small_sphere_in_water_um2_per_um3": {"400 to 700 nm": 21, "700 to 1350 nm": 10}, "mean_interband_ε2_from_800_to_2500_nm": 26}, "ground_state": {"method": "r²SCAN", "program": "dft", "energy_above_hull_meV_per_atom": 70, "magnetic_order": "antiferromagnetic"}, "notes_on_the_results": {"notes": ["The free electrons' plasma energy is 1.53 eV (1.7 across c and 1.2 along c). The plasmon is given for light polarised across c, where the crystal conducts best. That polarisation's ε₁ first rises through zero at 0.13 eV, but with an ε₂ of 138 that is too damped to count as a plasmon. The lowest zero that is sharp, or has little loss, is the plasmon at 10.90 eV.", "Up to 8 eV, the mean ε₂ of the transitions between bands has a local peak of 7.2 at 5.0 eV. For light polarised across c, the ε₂ of the transitions between bands is already over 1 at 0.3 eV, the lowest energy that is looked at, so no onset is given. A clear window, in which it stays under 1 just above the plasmon, is looked for only where the plasmon lies under 5 eV.", "At 633 nm, depending on the polarisation, it reflects 37% across c and 27% along c, a contrast of 10 points.", "Between 0.5 and 5 eV, a small sphere of it in water absorbs with its most prominent peak at 3.68 eV, where its cross-section for each volume is 43 μm² per μm³ and ε is 0.24 + 5.2i for the polarisation that absorbs most. The sphere's plasmon needs ε₁ near −3.5 and a small ε₂.", "From 0.89 eV to 1.86 eV, ε₁ is negative for one polarisation and positive for another, and that is the widest of several such stretches. But to count as hyperbolic it has to be larger in size than ε₂ in both, and no such range is 0.05 eV wide. Within that stretch it comes nearest at 1.26 eV, where ε is −9.6 + 15i across c and 4.3 + 6.5i along c."]}, "run_times": {"this_property": ["r²SCAN single point with independent-particle optics (8 atoms, 484 k-points, 242-point k-mesh for the optics, 124 bands, k·p interpolation between the k-points, spin-polarised): 3.2 min on 4 vCPUs (Intel Xeon)."]}}